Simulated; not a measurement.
{"formula": "ZnSe", "crystal": "ZnSe", "space_group": "F-43m", "property": "how much a point defect lowers the lattice thermal conductivity", "of": {"defect": "Sb on Zn's site", "site": "4a (0, 0, 0)", "charge": 1, "unpaired_electrons": 0, "guest's_distance_from_that_site_in_r²SCAN_Å": 0.0, "masses_amu": {"Sb": 121.8, "Zn": 65.4}, "1e20_per_cm3_as_percent_of_the_atoms": 0.23}, "series": ["Defects on Zn's site in ZnSe, at a charge of +1, as scatterers of heat", "Sb on Zn's site in ZnSe, at each charge, as a scatterer of heat", "Sb on Zn's site in different crystals, at a charge of +1, as a scatterer of heat"], "method": {"programs": "VASP 6.6.1 for the forces, phono3py 4.13 for three-phonon scattering and the Boltzmann equation, FourPhonon 1.3 for four-phonon scattering, and our own scripts for the sum over the three lowest branches, isotope scattering (by Tamura's formula), relaxations, force constants and T-matrix", "steps": ["The defect's spin and starting structure were taken from a separate search of ours in VASP, among several structures. By that search's energies in r²SCAN, set against HSE06's band edges, this is its stable charge for Fermi levels from 0.34 to 1.82 eV above the valence-band top, in a gap of 2.42 eV.", "It was relaxed in r²SCAN in supercells of 64 and 216 sites, and from r²SCAN's structure in HSE06 and in PBEsol in 64, each at that method's own lattice constants, in a uniform background charge. Since one k-point can distort a defect in the small supercell, r²SCAN relaxed it there with 4 symmetric ones, and the force that one alone then leaves was taken out of the other two methods' relaxations. Its distances and stretching constants are given for the large supercell in r²SCAN, and for the small one in the other two.", "In each of those, force constants were calculated for the guest and its first neighbours, and for any far-moved or spin-bearing atoms and their neighbours, by moves of ±0.02 Å, with symmetry used for equivalent atoms. In r²SCAN's small supercell that was done for the nearest 17 atoms, out to about the second neighbours, and every method takes the outer ones' part from there. HSE06 and PBEsol take the change from the small supercell to the large one from r²SCAN. Further out, to about 11 Å, the change in the force constants comes from the defect's strain and the pure crystal's third-order constants.", "Each phonon's rate of scattering is the T-matrix's, which holds to all orders for one defect in an endless crystal (after Mingo and others, 2010). It's averaged over the defect's orientations, multiplied by the concentration, and added to the phonon's other rates. A rate that is given for a frequency is a weighted mean over the phonons within about 12% of it, each scaled to it as the fourth power (or within about 20% and as the square, for the pure crystal's). So near a sharp resonance it can be far from the rate at that very frequency. Mass and bonds interfere, so their separate parts don't add up to the whole. A resonance here is a frequency at which one scattering channel's phase shift rises through an odd multiple of π/2, where that channel scatters as strongly as it can. It may be sharp or very broad, and is counted only if the shift goes on by at least 0.1π before it falls back. The shifts are found with the crystal's spectrum smoothed over about 0.2% of its highest frequency, so a resonance that needs a sharper feature of that spectrum, such as a flat band's edge, isn't counted. In 200 tests on coarser grids of frequencies and wavevectors, 96% gave the same result within 3%. In the others the lowest resonance moved by up to 60%, or was found on only one grid.", "The pure crystal was relaxed in each method, at 0 K and with no thermal expansion. HSE06's was relaxed in r²SCAN with the hybrid's change in the forces and stress added, as found in a supercell of 64 atoms.", "Its harmonic force constants come from moving each atom by ±0.02 Å, in r²SCAN in a supercell of 216 atoms. HSE06's and PBEsol's are those, plus the method's own difference from r²SCAN in 64 atoms. Each supercell has one k-point, away from Γ, and a cutoff of 420 eV. The dipoles' long-range part has VASP's Born charges in PBEsol, and the electronic permittivity in r²SCAN from our DFT code. It's multiplied by 1.04 in HSE06 and 0.86 in PBEsol, as fitted to their distant force constants.", "Its third- and fourth-order constants were fitted to the forces in small, randomly shaken supercells, in r²SCAN and in PBEsol. HSE06 has no fit of its own. It takes r²SCAN's, with the third order multiplied by 0.97, the ratio of the two methods' cubic forces in one shaken supercell.", "The conductivity is the lattice's alone, with three-phonon, four-phonon and natural isotope scattering, and is a mean over directions unless one is named. Relaxation times were summed over a mesh of 29,791 wavevectors, except in the three lowest branches, which our own script summed over 6,000 distinct ones that crowd towards Γ. There the three- and four-phonon rates are interpolated, with the three-phonon ones near Γ calculated on meshes two and four times as fine. For longer waves than were calculated, both are taken to fall as the square of the frequency. What the full solution of the Boltzmann equation adds to the relaxation times' result was taken from a mesh of 9,261 wavevectors, and the tunnelling between branches was added."], "known_error": "This method missed our pass mark against measurements at 300 K. For 11 impurities that give few free carriers, r²SCAN's added thermal resistivity is typically off by a factor of 1.6, either way, where the mark was 1.5. The worst three are off by 2.5 to 3, and the conductivity itself typically by 22%. Of 21 pairs of their samples that differ clearly, 15 are in the right order. A twelfth impurity gave no result. It's much worse for dopants that give free carriers. For five in Si, 3C-SiC and GaN, the measured added resistivity is typically four times r²SCAN's, and can be far more, probably because the carriers' own scattering is left out. So these values aren't those of a crystal with that many free carriers. The change in the force constants is cut off beyond the nearest atoms, in every method alike. Against r²SCAN's own forces for a frozen sound wave, on ten dopants, that put the bonds' part of the scattering off by about 10% in the middle of the acoustic band, and by a typical factor of 1.5 (2.7 at worst) at the lowest frequencies tested, either way. Against published calculations of 12 defects, r²SCAN's added resistivity is within 40% for nine. For three shallow dopants it's about two to four times smaller than theirs, which we haven't explained."}, "results": {"r²SCAN": {"mean_conductivity_at_300_K_without_free_carriers_W_per_m_K": {"pure": 18.6, "1e17 per cm³": 18.6, "1e18 per cm³": 18.0, "1e19 per cm³": 15.5, "1e20 per cm³": 9.9, "1e21 per cm³": 4.19}, "defects_per_cm3_that_lower_it_by": {"a tenth": 4.4e+18, "half": 1.2e+20}, "with_1e20_defects_per_cm3": {"fall_at_300_K_percent": 47, "added_thermal_resistivity_at_300_K_m_K_per_kW": 47, "conductivity_at_300_K_with_part_of_the_scattering_W_per_m_K": {"the change of mass alone": 16.4, "the change of the bonds alone": 10.1}, "other_conductivities_W_per_m_K": {"at 200 K": {"pure": 30.1, "with_defects": 13.6}, "at 400 K": {"pure": 13.2, "with_defects": 7.77}, "at 600 K": {"pure": 8.05, "with_defects": 5.36}, "with boundaries that limit free paths to 20 nm, at 300 K": {"pure": 4.23, "with_defects": 3.21}, "with boundaries that limit free paths to 100 nm, at 300 K": {"pure": 8.59, "with_defects": 5.3}, "with boundaries that limit free paths to 1000 nm, at 300 K": {"pure": 14.4, "with_defects": 7.36}}, "below_which_half_of_the_heat_is_carried_by_relaxation_times_at_300_K": {"frequency_THz": {"pure": 1.4}, "free_path_nm": {"pure": 110}}, "mean_scattering_rates_of_phonons_at_300_K_per_ns": {"0.5 THz": {"by_the_defects": 0.98, "by_their_mass_alone": 0.014, "by_their_bonds_alone": 0.92, "in_the_pure_crystal": 4.4}, "1 THz": {"by_the_defects": 150, "by_their_mass_alone": 0.42, "by_their_bonds_alone": 84, "in_the_pure_crystal": 9.2}, "1.5 THz": {"by_the_defects": 81, "by_their_mass_alone": 8.5, "by_their_bonds_alone": 92, "in_the_pure_crystal": 32}, "2 THz": {"by_the_defects": 61, "by_their_mass_alone": 21, "by_their_bonds_alone": 58, "in_the_pure_crystal": 72}}}, "lowest_resonance": {"frequency_THz": 1.1}, "the_guest's_neighbours": [{"to": "4 Se", "distance_Å": 2.75, "stretching_constant_eV_per_Å2": 4.1}], "Zn's_neighbours_in_the_pure_crystal": [{"to": "4 Se", "distance_Å": 2.45, "stretching_constant_eV_per_Å2": 3.9}], "principal_stiffnesses_against_moving_that_atom_alone_eV_per_Å2": {"Sb": [7.6, 7.6, 7.6], "Zn in the pure crystal": [6.2, 6.2, 6.2]}}, "HSE06": {"mean_conductivity_at_300_K_without_free_carriers_W_per_m_K": {"pure": 17.9, "1e17 per cm³": 17.8, "1e18 per cm³": 17.3, "1e19 per cm³": 14.8, "1e20 per cm³": 9.27, "1e21 per cm³": 3.72}, "defects_per_cm3_that_lower_it_by": {"a tenth": 4.1e+18, "half": 1.1e+20}, "with_1e20_defects_per_cm3": {"fall_at_300_K_percent": 48, "added_thermal_resistivity_at_300_K_m_K_per_kW": 52, "conductivity_at_300_K_with_part_of_the_scattering_W_per_m_K": {"the change of mass alone": 15.7, "the change of the bonds alone": 9.4}, "other_conductivities_W_per_m_K": {"at 200 K": {"pure": 29.0, "with_defects": 12.6}, "at 400 K": {"pure": 12.7, "with_defects": 7.33}, "at 600 K": {"pure": 7.69, "with_defects": 5.05}, "with boundaries that limit free paths to 20 nm, at 300 K": {"pure": 4.2, "with_defects": 3.18}, "with boundaries that limit free paths to 100 nm, at 300 K": {"pure": 8.48, "with_defects": 5.17}, "with boundaries that limit free paths to 1000 nm, at 300 K": {"pure": 14.0, "with_defects": 7.04}}, "below_which_half_of_the_heat_is_carried_by_relaxation_times_at_300_K": {"frequency_THz": {"pure": 1.5}, "free_path_nm": {"pure": 100}}, "mean_scattering_rates_of_phonons_at_300_K_per_ns": {"0.5 THz": {"by_the_defects": 1.4, "by_their_mass_alone": 0.015, "by_their_bonds_alone": 1.3, "in_the_pure_crystal": 4.5}, "1 THz": {"by_the_defects": 230, "by_their_mass_alone": 0.44, "by_their_bonds_alone": 140, "in_the_pure_crystal": 9.8}, "1.5 THz": {"by_the_defects": 75, "by_their_mass_alone": 8.5, "by_their_bonds_alone": 83, "in_the_pure_crystal": 32}, "2 THz": {"by_the_defects": 60, "by_their_mass_alone": 22, "by_their_bonds_alone": 57, "in_the_pure_crystal": 69}}}, "lowest_resonance": {"frequency_THz": 1.1}, "the_guest's_neighbours": [{"to": "4 Se", "distance_Å": 2.73, "stretching_constant_eV_per_Å2": 4.3}], "Zn's_neighbours_in_the_pure_crystal": [{"to": "4 Se", "distance_Å": 2.47, "stretching_constant_eV_per_Å2": 3.8}], "principal_stiffnesses_against_moving_that_atom_alone_eV_per_Å2": {"Sb": [8.0, 8.0, 8.0], "Zn in the pure crystal": [6.1, 6.1, 6.1]}}, "PBEsol": {"mean_conductivity_at_300_K_without_free_carriers_W_per_m_K": {"pure": 18.7, "1e17 per cm³": 18.6, "1e18 per cm³": 18.0, "1e19 per cm³": 15.4, "1e20 per cm³": 10.2, "1e21 per cm³": 4.8}, "defects_per_cm3_that_lower_it_by": {"a tenth": 3.9e+18, "half": 1.4e+20}, "with_1e20_defects_per_cm3": {"fall_at_300_K_percent": 46, "added_thermal_resistivity_at_300_K_m_K_per_kW": 45, "conductivity_at_300_K_with_part_of_the_scattering_W_per_m_K": {"the change of mass alone": 16.7, "the change of the bonds alone": 10.5}, "other_conductivities_W_per_m_K": {"at 200 K": {"pure": 30.5, "with_defects": 14.3}, "at 400 K": {"pure": 13.2, "with_defects": 7.88}, "at 600 K": {"pure": 7.96, "with_defects": 5.36}, "with boundaries that limit free paths to 20 nm, at 300 K": {"pure": 3.87, "with_defects": 3.02}, "with boundaries that limit free paths to 100 nm, at 300 K": {"pure": 7.84, "with_defects": 5.03}, "with boundaries that limit free paths to 1000 nm, at 300 K": {"pure": 13.8, "with_defects": 7.2}}, "below_which_half_of_the_heat_is_carried_by_relaxation_times_at_300_K": {"frequency_THz": {"pure": 1.2}, "free_path_nm": {"pure": 190}}, "mean_scattering_rates_of_phonons_at_300_K_per_ns": {"0.5 THz": {"by_the_defects": 0.79, "by_their_mass_alone": 0.016, "by_their_bonds_alone": 0.73, "in_the_pure_crystal": 3.9}, "1 THz": {"by_the_defects": 120, "by_their_mass_alone": 0.51, "by_their_bonds_alone": 62, "in_the_pure_crystal": 8.0}, "1.5 THz": {"by_the_defects": 78, "by_their_mass_alone": 13, "by_their_bonds_alone": 83, "in_the_pure_crystal": 42}, "2 THz": {"by_the_defects": 52, "by_their_mass_alone": 16, "by_their_bonds_alone": 49, "in_the_pure_crystal": 100}}}, "lowest_resonance": {"frequency_THz": 1.1}, "the_guest's_neighbours": [{"to": "4 Se", "distance_Å": 2.73, "stretching_constant_eV_per_Å2": 4.4}], "Zn's_neighbours_in_the_pure_crystal": [{"to": "4 Se", "distance_Å": 2.44, "stretching_constant_eV_per_Å2": 4.1}], "principal_stiffnesses_against_moving_that_atom_alone_eV_per_Å2": {"Sb": [7.6, 7.6, 7.6], "Zn in the pure crystal": [6.3, 6.3, 6.3]}}}, "agreement": "At 300 K, 1e20 of these defects per cm³ lower the mean conductivity by 47% in r²SCAN, 48% in HSE06 and 46% in PBEsol. So the methods agree closely on the added resistivity, whose largest value is 1.16 times the smallest. Beside that of the Zn that it replaces, the guest's mean stiffness is 23% higher in r²SCAN, 30% higher in HSE06 and 20% higher in PBEsol. In every method the change of the bonds alone scatters more than that of mass. The lowest resonance is at 1.1 THz in r²SCAN, 1.1 THz in HSE06 and 1.1 THz in PBEsol.", "structure": {"host": {"cell_in_Å": {"r²SCAN": {"a": 5.667}, "HSE06": {"a": 5.701}, "PBEsol": {"a": 5.64}}, "sites_in_r²SCAN": [["Zn", "4a", 0.0, 0.0, 0.0], ["Se", "4c", 0.25, 0.25, 0.25]], "starting_structure": "a measured one from the Crystallography Open Database"}, "the_guest's_place_in_r²SCAN_as_fractions_of_the_cell": [0.0, 0.0, 0.0], "nearby_atoms_in_r²SCAN_in_Å_from_the_guest_with_x_along_a_and_y_in_the_plane_of_a_and_b": [["Sb", 0.0, 0.0, 0.0], ["Se", 1.59, 1.59, 1.59], ["Se", -1.59, -1.59, 1.59], ["Se", -1.59, 1.59, -1.59], ["Se", 1.59, -1.59, -1.59], ["Zn", 2.91, 2.91, -0.04], ["Zn", -2.91, -2.91, -0.04], ["Zn", -2.91, -0.04, -2.91], ["Zn", 0.04, 2.91, -2.91], ["Zn", 2.91, -0.04, 2.91], ["Zn", 0.04, -2.91, 2.91], ["Zn", 2.91, -2.91, 0.04], ["Zn", -0.04, -2.91, -2.91], ["Zn", 2.91, 0.04, -2.91], ["Zn", -2.91, 2.91, 0.04], ["Zn", -2.91, 0.04, 2.91], ["Zn", -0.04, 2.91, 2.91]]}, "notes": {"on all the methods": ["These values are for this defect alone, spread at random, with no clusters or precipitates. The higher concentrations may be far more than the crystal can dissolve.", "A charged defect comes with free carriers or with other defects that balance its charge, and their own scattering is left out, as is any heat that carriers conduct. For a shallow dopant, the free carriers can scatter more than the dopant does.", "The charge's pull on the ions is included only within the supercell. In 16 tests in r²SCAN, carrying it on to 11 Å by Coulomb's law typically raised the added resistivity by about 10% (from −4 to +21%), so it's probably a little low here, unless other charges screen that pull. The rates at the lowest frequencies typically rose by half, and at most nearly threefold, while some others fell. In 56 more tests it moved the lowest resonance by over 10% in about a tenth, and at most by a factor of two.", "Spin–orbit coupling is left out.", "In r²SCAN, the added resistivity at 1e20 per cm³ changes by 2.3% without the finest mesh of wavevectors, by relaxation times, and by 0.78% if the second neighbours' own force constants come from the strain alone.", "In the small supercell, one k-point leaves a force of up to 0.11 eV/Å in r²SCAN on the structure that was relaxed with several. So the defect feels its periodic images strongly there, and the other methods' differences from r²SCAN are less sure.", "The pure crystal's own force constants and scattering rates were calculated once beforehand, in 722 core-hours, which the runs below leave out.", "VASP prints its BRMIX warning once in a charged cell's first, rough run, since that starts from neutral atoms' density. That one is harmless."], "on r²SCAN": ["Left free, it lost some of the symmetry of r²SCAN's structure in the small supercell, but gained under 1 meV by that. The single k-point lacks that symmetry too and is the likely cause, so it was relaxed again with the symmetry held, and that is the structure used."], "on HSE06": ["Left free, it lost some of the symmetry of r²SCAN's structure in the small supercell, but gained under 1 meV by that. The single k-point lacks that symmetry too and is the likely cause, so it was relaxed again with the symmetry held, and that is the structure used."], "on PBEsol": ["Left free, it lost some of the symmetry of r²SCAN's structure in the small supercell, but gained under 1 meV by that. The single k-point lacks that symmetry too and is the likely cause, so it was relaxed again with the symmetry held, and that is the structure used."]}, "run_times": ["r²SCAN relaxation in VASP, 4 runs (64 to 216 atoms): 1,259 to 10,220 s each on 32 vCPUs (AMD EPYC, Intel Xeon).", "r²SCAN relaxation in VASP (64 atoms): 178 s on 16 vCPUs (Intel Xeon).", "r²SCAN force constants in VASP, 2 runs (64 atoms): 1,289 to 1,943 s each on 16 vCPUs (AMD EPYC).", "the change in the force constants, and the supercell's stability, 8 runs: 1 to 3 s each on 4 vCPUs (AMD EPYC, Intel Xeon).", "r²SCAN force constants in VASP, 2 runs (216 atoms): 7,567 to 7,811 s each on 32 vCPUs (AMD EPYC, Intel Xeon).", "the T-matrix, and the Boltzmann equation in phono3py, 3 runs: 309 to 526 s each on 16 vCPUs (AMD EPYC, Intel Xeon).", "the scattering's phase shifts, for any resonances, 3 runs: 96 to 169 s each on 16 vCPUs (AMD EPYC).", "HSE06 relaxation in VASP, 2 runs (64 atoms): 958 to 1,173 s each on 32 vCPUs (AMD EPYC, Intel Xeon).", "HSE06 force constants in VASP, 2 runs (64 atoms): 1,682 to 1,817 s each on 32 vCPUs (AMD EPYC, Intel Xeon).", "PBEsol relaxation in VASP, 2 runs (64 atoms): 195 to 216 s each on 16 vCPUs (AMD EPYC).", "PBEsol force constants in VASP (64 atoms): 596 s on 16 vCPUs (AMD EPYC)."]}